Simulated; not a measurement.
{"material": "amorphous SiO₂/largely crystalline HfO₂ with an oxide layer of 75% Gd and 25% Lu", "family": "dipole layers between amorphous silica and largely crystalline hafnia", "design": {"dopant": "Gd", "codopant": "Lu", "share": 25}, "added_cations_1e14_per_cm2": {"Gd": 5.44, "Lu": 1.81}, "method": "Learned potentials made this structure. NEP89 quenched the two films, and PET-MAD relaxed them, and then, with every mass set to 25 u, melted the middle of the stack at 5000 K, held it at 3200 K for 4.5 ps, cooled it to 1400 K in 9 ps and then to 100 K, and relaxed it. r²SCAN in VASP at 420 eV (PAW, Γ point, dipole correction) then relaxed it for up to 12 steps, towards 0.12 eV/Å. Atoms tagged 0 stayed where the potentials put them, and those tagged 2 moved as one body. A threshold shift is the vacuum step of a blank, which is the same stack with a layer of HfO₂, less this stack's. The learned potential is poor for open 4f shells, so it melted Y in place of Gd, and only the DFT relaxation tells the two apart. There Gd is trivalent, with its 4f electrons held in the core, so their levels are left out of the gap. Our DFT code has no PAW file of Eu, Gd or Yb with 4f in the core, so VASP calculated these cells. The undoped ones are our DFT code's.", "check_against_measurements": "This method missed its check: for six elements, differences between mean shifts were 0.32 V off, where 0.25 was allowed and predicting no change gives 0.44. That supports a large change's direction, and not its size. The other quantities are unchecked. Measured with Gd alone, in other stacks: about −0.35 V from a cap of unknown dose, though +0.11 V without the gate's silicon overlayer (Caraveo-Frescas et al., Applied Physics Letters, 2012). No measured shift was compared for Lu.", "limits": "There is no silicon channel, gate metal or fixed charge, and the layer was put at the interface by hand. The potentials have no explicit long-range electrostatics. PET-MAD's energies favour large dipoles more than r²SCAN's do, so it probably exaggerates differences between layers. The slab's free faces can set its gap. The melt's height is fixed by an assumed volume for each oxide, which the added thickness mostly repeats.", "note": "This is one small glass. Its step scatters from glass to glass by 0.6 to 1.2 V, depending on the layer, so only the mean of many is a prediction. A state's shares are of its weight inside VASP's PAW spheres, and another division would give other shares.", "zero_of_the_shifts": "The blank only adds HfO₂ to HfO₂, which should shift nothing, yet its vacuum step lies 0.26 ± 0.05 V from that of the stack with no layer, for an unknown cause. So the zero of these shifts is unsure by about that much, and those from the blank were mostly more negative than the measured ones.", "threshold_shift_of_all_cells_V": {"mean": -0.464, "standard_error": 0.085, "cells": 128, "mean_from_the_stack_with_no_layer": -0.2}, "r2SCAN": {"vacuum_step_hafnia_less_silica_eV": -1.049, "slab_gap_eV": 3.872, "highest_filled_state_shares": {"O": 0.85, "Si": 0.0, "Hf": 0.05, "Gd": 0.08, "Lu": 0.02}, "lowest_empty_state_shares": {"O": 0.23, "Si": 0.01, "Hf": 0.56, "Gd": 0.19, "Lu": 0.01}, "threshold_shift_V": -0.54, "largest_force_left_eV_per_angstrom": 0.385, "dopants": {"Gd": {"effective_coordination_number": 5.32, "oxygen_bond_angstrom": 2.299, "share_of_its_oxygens_on_Si": 0.43, "share_of_its_oxygens_on_Hf": 0.57}, "Lu": {"effective_coordination_number": 4.9, "oxygen_bond_angstrom": 2.191, "share_of_its_oxygens_on_Si": 0.25, "share_of_its_oxygens_on_Hf": 0.62}}, "Si_O_Si_bridges": 43, "oxygens_on_one_Si": 10, "O_O_bonds": 0}, "structure_from_the_learned_potentials": {"cell_angstrom": [10.5, 10.5, 29.0], "elements": "O Si O O Si O O O O O O O Si Si O O Si Si O O Si O O O O O O Si Si O Si Si O Si Si Si O Si O O O Si Si O O O O O Si Si O O Si Si O O O O O O Si O O O O Si O O O O Si O O O O Hf O O Hf O O O O O O O Hf O O O O O O Hf O O O O Hf O O O Hf Hf O O Hf Hf O O O O O O O O Hf O Hf O Hf Hf O Hf O Hf O Hf O Hf Hf O Hf O O Hf O Hf Hf O O Hf O Hf Gd Gd O Gd O Gd Gd Lu O O O O O Lu O Gd O O O O", "tags": "11101010001001110000010010011111101100010101111100010010000101001011001012222211221111222121212211221211112221111112122212222121211121212221121111111111111111111111", "positions_angstrom": [[2.444, 5.488, 9.974], [4.213, 1.301, 13.356], [0.092, 1.268, 9.714], [10.174, 3.996, 5.088], [8.054, 0.703, 12.63], [6.128, 1.006, 5.566], [8.039, 0.922, 9.371], [4.032, 7.667, 8.19], [0.287, 7.834, 7.404], [8.171, 8.088, 7.754], [6.655, 0.485, 11.751], [9.475, 1.37, 5.48], [5.433, 10.312, 6.461], [3.11, 4.146, 9.354], [9.666, 9.121, 9.712], [10.31, 4.755, 13.739], [9.619, 8.668, 8.154], [2.504, 10.096, 6.722], [2.319, 4.42, 5.467], [2.261, 8.677, 5.92], [0.765, 8.012, 5.86], [6.807, 6.855, 9.825], [1.303, 0.606, 6.349], [10.314, 9.224, 5.249], [1.061, 6.488, 14.923], [5.412, 8.695, 6.143], [7.575, 3.194, 5.39], [2.89, 6.578, 11.074], [5.468, 9.866, 11.578], [4.48, 3.995, 10.168], [6.113, 6.889, 11.303], [9.382, 0.242, 10.024], [10.178, 3.977, 9.655], [4.936, 7.294, 6.886], [5.267, 2.85, 10.988], [0.633, 2.728, 10.198], [6.409, 2.52, 7.693], [6.594, 1.3, 8.754], [6.242, 6.45, 7.333], [2.089, 2.908, 9.505], [8.523, 5.543, 8.312], [0.652, 6.238, 13.353], [10.264, 0.127, 6.133], [5.531, 1.684, 9.884], [0.695, 2.837, 11.775], [4.524, 10.216, 12.878], [7.06, 6.177, 12.407], [6.282, 8.46, 11.825], [9.132, 2.937, 5.797], [0.816, 5.0, 5.721], [6.099, 10.469, 7.943], [2.567, 8.025, 10.379], [6.217, 2.586, 6.067], [9.75, 4.507, 8.186], [2.03, 6.256, 12.438], [9.269, 3.171, 7.401], [0.504, 5.069, 7.319], [4.152, 6.164, 6.009], [0.719, 6.55, 5.156], [4.6, 9.583, 10.201], [3.755, 4.588, 6.24], [4.516, 6.557, 11.362], [2.544, 9.824, 8.314], [3.454, 4.271, 7.803], [2.786, 1.314, 14.095], [7.463, 6.754, 8.325], [6.554, 3.462, 11.676], [8.565, 2.121, 13.199], [3.888, 0.28, 6.32], [4.923, 3.544, 5.741], [3.458, 8.814, 9.26], [9.679, 10.195, 7.596], [6.118, 9.206, 18.438], [2.659, 2.467, 21.892], [10.434, 2.459, 22.086], [4.063, 7.708, 22.382], [2.692, 0.71, 23.843], [7.943, 0.71, 23.843], [10.309, 3.979, 18.515], [2.202, 3.602, 15.341], [10.427, 5.955, 22.091], [7.937, 4.209, 23.857], [3.436, 9.501, 18.285], [4.404, 7.219, 16.427], [3.805, 4.218, 20.294], [0.92, 2.347, 18.036], [9.31, 4.206, 22.382], [2.687, 4.207, 23.852], [0.253, 0.704, 23.901], [0.353, 1.237, 15.626], [2.651, 5.953, 21.894], [6.433, 8.122, 14.909], [7.901, 5.953, 21.896], [7.842, 5.847, 19.611], [7.91, 2.469, 21.896], [10.434, 9.453, 22.083], [6.56, 4.228, 19.921], [3.818, 7.624, 20.223], [1.401, 2.458, 23.474], [7.94, 7.706, 23.847], [3.422, 5.766, 18.275], [5.499, 7.713, 23.912], [4.639, 7.78, 18.291], [9.455, 0.988, 17.039], [7.842, 4.412, 15.183], [9.096, 4.228, 20.208], [4.063, 4.21, 22.381], [6.652, 2.461, 23.479], [5.18, 9.458, 22.09], [6.555, 0.684, 19.888], [8.984, 0.799, 20.306], [0.719, 5.198, 17.188], [9.118, 9.855, 18.037], [1.254, 4.205, 19.899], [7.892, 10.131, 13.826], [0.249, 7.707, 23.906], [4.972, 4.197, 18.622], [5.503, 0.71, 23.904], [9.315, 7.704, 22.379], [5.496, 4.209, 23.91], [7.966, 9.631, 19.637], [4.069, 0.711, 22.378], [2.688, 7.706, 23.849], [6.647, 5.958, 23.482], [5.184, 2.462, 22.089], [7.619, 2.406, 19.791], [5.177, 5.961, 22.095], [2.221, 9.366, 19.88], [2.658, 9.457, 21.893], [2.303, 5.969, 19.902], [9.729, 5.508, 15.778], [5.136, 4.449, 16.518], [1.4, 9.454, 23.474], [3.581, 2.478, 18.278], [7.91, 9.457, 21.894], [2.247, 2.276, 19.796], [0.246, 4.205, 23.908], [9.32, 0.706, 22.376], [6.65, 9.458, 23.476], [6.117, 2.471, 18.187], [1.256, 0.543, 19.837], [1.396, 5.953, 23.478], [8.545, 7.693, 20.1], [4.99, 0.605, 18.56], [8.117, 7.995, 13.481], [2.758, 5.546, 16.135], [9.208, 0.137, 11.633], [2.523, 1.745, 16.369], [8.74, 5.367, 17.804], [0.845, 2.538, 13.833], [6.526, 6.334, 16.103], [6.187, 10.173, 15.242], [6.165, 6.316, 18.45], [4.735, 0.709, 16.558], [10.013, 7.168, 12.768], [8.809, 2.585, 18.109], [5.504, 1.694, 14.286], [6.434, 2.76, 15.956], [3.795, 0.753, 20.249], [8.108, 4.211, 12.874], [8.706, 7.051, 15.458], [7.679, 0.99, 16.165], [1.248, 7.629, 19.643], [4.178, 2.229, 12.036]]}, "structure_after_r2SCAN": {"cell_angstrom": [10.5, 10.5, 29.0], "elements": "O Si O O Si O O O O O O O Si Si O O Si Si O O Si O O O O O O Si Si O Si Si O Si Si Si O Si O O O Si Si O O O O O Si Si O O Si Si O O O O O O Si O O O O Si O O O O Si O O O O Hf O O Hf O O O O O O O Hf O O O O O O Hf O O O O Hf O O O Hf Hf O O Hf Hf O O O O O O O O Hf O Hf O Hf Hf O Hf O Hf O Hf O Hf Hf O Hf O O Hf O Hf Hf O O Hf O Hf Gd Gd O Gd O Gd Gd Lu O O O O O Lu O Gd O O O O", "tags": "11101010001001110000010010011111101100010101111100010010000101001011001012222211221111222121212211221211112221111112122212222121211121212221121111111111111111111111", "positions_angstrom": [[2.396, 5.47, 9.921], [4.184, 1.27, 13.341], [0.088, 1.25, 9.683], [10.174, 3.996, 5.088], [8.012, 0.7, 12.605], [6.128, 1.006, 5.566], [8.038, 0.934, 9.37], [4.032, 7.667, 8.19], [0.287, 7.834, 7.404], [8.171, 8.088, 7.754], [6.64, 0.483, 11.686], [9.475, 1.37, 5.48], [5.433, 10.312, 6.461], [3.093, 4.129, 9.342], [9.652, 9.121, 9.712], [10.328, 4.545, 13.761], [9.619, 8.668, 8.154], [2.504, 10.096, 6.722], [2.319, 4.42, 5.467], [2.261, 8.677, 5.92], [0.765, 8.012, 5.86], [6.786, 6.816, 9.822], [1.303, 0.606, 6.349], [10.314, 9.224, 5.249], [0.91, 6.442, 14.808], [5.412, 8.695, 6.143], [7.575, 3.194, 5.39], [2.815, 6.558, 11.029], [5.46, 9.856, 11.546], [4.446, 3.99, 10.184], [6.037, 6.871, 11.276], [9.374, 0.241, 10.017], [10.166, 3.964, 9.652], [4.936, 7.294, 6.886], [5.266, 2.833, 10.952], [0.631, 2.707, 10.162], [6.409, 2.52, 7.693], [6.594, 1.3, 8.754], [6.242, 6.45, 7.333], [2.08, 2.884, 9.465], [8.523, 5.543, 8.312], [0.55, 6.035, 13.26], [10.264, 0.127, 6.133], [5.481, 1.664, 9.844], [0.689, 2.817, 11.735], [4.555, 10.196, 12.872], [6.898, 6.142, 12.43], [6.259, 8.445, 11.761], [9.132, 2.937, 5.797], [0.816, 5.0, 5.721], [6.099, 10.469, 7.943], [2.503, 8.011, 10.345], [6.217, 2.586, 6.067], [9.75, 4.507, 8.186], [1.935, 6.2, 12.374], [9.269, 3.171, 7.401], [0.504, 5.069, 7.319], [4.152, 6.164, 6.009], [0.719, 6.55, 5.156], [4.554, 9.573, 10.2], [3.755, 4.588, 6.24], [4.437, 6.567, 11.323], [2.544, 9.824, 8.314], [3.454, 4.271, 7.803], [2.707, 1.194, 13.972], [7.463, 6.754, 8.325], [6.611, 3.424, 11.54], [8.531, 2.117, 13.176], [3.888, 0.28, 6.32], [4.923, 3.544, 5.741], [3.43, 8.801, 9.255], [9.679, 10.195, 7.596], [5.885, 9.078, 18.34], [2.331, 2.348, 21.72], [10.105, 2.34, 21.914], [3.735, 7.589, 22.21], [2.363, 0.591, 23.671], [7.614, 0.591, 23.671], [10.042, 3.881, 18.385], [2.049, 3.4, 15.299], [10.099, 5.836, 21.919], [7.609, 4.09, 23.685], [3.196, 9.36, 18.152], [4.271, 7.112, 16.285], [3.534, 4.111, 20.134], [0.578, 2.187, 17.928], [8.982, 4.086, 22.21], [2.359, 4.088, 23.68], [-0.076, 0.585, 23.729], [0.201, 0.942, 15.583], [2.322, 5.834, 21.723], [6.355, 8.097, 14.839], [7.572, 5.834, 21.724], [7.589, 5.746, 19.49], [7.581, 2.35, 21.724], [10.105, 9.334, 21.911], [6.304, 4.113, 19.728], [3.525, 7.502, 20.074], [1.072, 2.339, 23.302], [7.611, 7.587, 23.675], [3.242, 5.654, 18.119], [5.17, 7.594, 23.74], [4.403, 7.652, 18.147], [9.36, 0.862, 17.049], [7.83, 4.358, 15.09], [8.819, 4.102, 20.061], [3.735, 4.09, 22.209], [6.323, 2.342, 23.307], [4.851, 9.339, 21.918], [6.295, 0.564, 19.765], [8.71, 0.705, 20.119], [0.55, 5.07, 17.091], [8.863, 9.697, 17.922], [0.998, 4.073, 19.737], [7.796, 10.116, 13.775], [-0.08, 7.588, 23.735], [4.718, 4.027, 18.47], [5.175, 0.59, 23.732], [8.987, 7.585, 22.207], [5.168, 4.09, 23.738], [7.688, 9.5, 19.491], [3.74, 0.592, 22.206], [2.359, 7.587, 23.677], [6.319, 5.839, 23.31], [4.856, 2.343, 21.917], [7.352, 2.286, 19.62], [4.848, 5.842, 21.924], [1.951, 9.201, 19.704], [2.329, 9.338, 21.722], [2.061, 5.826, 19.717], [9.608, 5.455, 15.694], [5.074, 4.348, 16.429], [1.071, 9.335, 23.302], [3.321, 2.348, 18.149], [7.581, 9.338, 21.722], [1.955, 2.128, 19.639], [-0.083, 4.086, 23.736], [8.992, 0.586, 22.204], [6.321, 9.339, 23.304], [5.862, 2.308, 18.057], [0.993, 0.382, 19.654], [1.067, 5.834, 23.306], [8.294, 7.581, 19.983], [4.751, 0.452, 18.448], [8.059, 7.964, 13.429], [2.627, 5.397, 15.965], [9.2, 0.144, 11.63], [2.391, 1.468, 16.237], [8.536, 5.322, 17.69], [0.648, 2.343, 13.788], [6.435, 6.283, 16.035], [6.104, 10.122, 15.207], [5.973, 6.291, 18.362], [4.542, 0.444, 16.465], [9.75, 6.684, 12.574], [8.517, 2.541, 17.92], [5.428, 1.679, 14.33], [6.472, 2.734, 15.911], [3.505, 0.633, 20.098], [8.172, 4.28, 12.703], [8.624, 7.018, 15.379], [7.59, 0.92, 16.107], [1.006, 7.47, 19.386], [4.216, 2.23, 12.046]]}, "run_times": ["melt and quench of 2 cells with the learned potential PET-MAD, 64 runs (164 atoms): 1,991 to 5,593 s each on 4 vCPUs (AMD EPYC, Intel Xeon).", "r²SCAN relaxation in VASP, 128 runs (164 atoms): 2,190 to 6,919 s each on 16 vCPUs (AMD EPYC, Intel Xeon).", "a step, with no result as it stopped with an error, 8 runs: 3,705 to 4,633 s each on 16 vCPUs (AMD EPYC, Intel Xeon)."]}